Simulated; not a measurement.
{"formula": "CaInF5", "space_group": "C2/c", "property": "orbital make-up of the electronic states", "method": {"name": "r²SCAN, with Löwdin's projections of the states", "program": "our DFT code", "known_error": "In our tests on 61 crystals, our DFT code and VASP agreed within 0.05 eV on a centre and 1 point on a share nine times in ten, but another choice of orbitals often changes a share by 10 to 60% of itself, and typically moves a centre by 0.1 eV, or by 0.3 for an early metal's d and 0.7 for a metal's p."}, "notes": ["Our DFT code projects the states on free atoms' orbitals, made orthogonal by Löwdin's method, and our own script averages over energy, so counts and shares are approximate.", "A shell's centre is the mean energy of the middle 80% of its filled states, over all its element's atoms, and its marks are the means around their 10% and 90% points. Its count includes its share of the bonds, so a formally empty shell has one too.", "What a shell has below the lowest energy that is counted, as in the 2s bands of N, O and F, is left out, so its count can be short.", "Energies are from the valence-band top, and states are counted down to −12 eV, or −17 for In 5s. A shell may have gaps between its marks, so its centre is a mean and needn't be a level. Weight in a distant band can pull a mark far out, and the centre too.", "The shares of the highest filled and the lowest empty state are means over any states that are degenerate with them. Those within 0.3 eV can differ, since a flatter band nearby can outweigh that state.", "The empty d shell of Ca is projected on for the shares, and not for the counts.", "The d shell of Ca is wide enough to take in part of the neighbours' states, so its weight in the filled states can be too high.", "These states are calculated without spin–orbit coupling, which would split In 5p.", "The remaining notes are on the crystal's structure and ground state.", "The gap of a halide in r²SCAN is typically 25 to 35% too narrow, by our tests."], "caution": "Some of these results are doubtful; see the notes after them.", "values": {"filled_shells": {"In 5s": {"electrons_per_atom": 0.4, "centre_eV": -4.09, "lower_mark_eV": -4.5, "upper_mark_eV": -2.6}, "In 5p": {"electrons_per_atom": 0.5, "centre_eV": -2.29, "lower_mark_eV": -3.7, "upper_mark_eV": -1.0}, "F 2p": {"electrons_per_atom": 5.7, "centre_eV": -1.19, "lower_mark_eV": -3.1, "upper_mark_eV": -0.3}}, "shares_within_0.3_eV_of_the_valence_band_top_percent": {"F 2p": 98, "Ca 3d": 1, "the rest": 1}, "shares_within_0.3_eV_of_the_conduction_band_bottom_percent": {"In 5s": 43, "F 2p": 11, "In 5p": 1, "the rest": 44}, "shares_of_the_highest_filled_state_percent": {"F 2p": 99}, "shares_of_the_lowest_empty_state_percent": {"In 5s": 42, "F 2p": 9, "the rest": 49}}, "structure": {"cell": {"a": 9.325, "b": 6.735, "c": 7.945, "beta": 115.2}, "sites": [["Ca", "4e", 0, 0.4613, 0.25], ["In", "4a", 0, 0, 0], ["F", "4e", 0, 0.1044, 0.25], ["F", "8f", 0.0122, 0.3052, 0.9661], ["F", "8f", 0.2397, 0.025, 0.6255]], "relaxed_in": "r²SCAN", "starting_structure": "a calculated one, made by putting other elements into a structure from the Materials Project or the Crystallography Open Database and relaxing it with the learned potential PET-OMat"}, "ground_state": {"method": "r²SCAN", "program": "our DFT code", "energy_above_hull_meV_per_atom": 32, "magnetic_order": "none"}, "notes_on_the_results": {"notes": ["The rest of the states lies in shells that aren't named, such as most elements' outer s, or in no orbital, as between the atoms. At the conduction-band bottom it is so large that the named shells are a poor description. Most metals' empty p shells aren't projected on, so their neighbours' counts and shares take in part of that weight."]}, "run_times": {"this_property": ["Our DFT code, r²SCAN single point with density of states, 2 runs (14 atoms, 100 k-points, 968-point k-mesh for the density of states): 20 to 27 s each on 16 vCPUs (AMD EPYC).", "Of these, the runs added for the analysis of the shells (methods run: r²SCAN) used 5.3 vCPU-minutes.", "Of these, the runs added for the analysis of the band edges (methods run: r²SCAN) used 7.2 vCPU-minutes.", "A calculation may also rest on runs that weren't added for it."]}}